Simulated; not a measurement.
{"formula": "KInSe2", "space_group": "C2/c", "property": "relaxed structure and ground state", "method": {"name": "vdW-DF3-opt2", "program": "VASP 6.6.1", "in_general": "The crystal is relaxed with density functional theory in VASP, a plane-wave PAW code, using vdW-DF3-opt2, a nonlocal van der Waals functional, with spin. DFT starts from a learned potential's guess (PET-MAD or PET-OMat) where that lies near the starting structure, and from the starting structure too where the guess goes far. A few collinear magnetic orders are tried wherever a moment survives, and the relaxation keeps the starting symmetry unless such an order lowers it. All this is at 0 K, for perfectly ordered crystals, without zero-point energy, spin–orbit coupling or a Hubbard U. VASP gives the energies, forces and stresses, and our own optimiser moves the atoms and the cell, with the stress corrected for the finite cutoff."}, "structure": {"cell": {"a": 11.488, "b": 11.443, "c": 15.56, "beta": 99.8}, "sites": [["K", "8f", 0.0201, 0.172, 0.3864], ["K", "8f", 0.2098, 0.4467, 0.1229], ["In", "8f", 0.1021, 0.1911, 0.6526], ["In", "8f", 0.1441, 0.4399, 0.8449], ["Se", "4e", 0, 0.4138, 0.25], ["Se", "4e", 0, 0.9465, 0.25], ["Se", "8f", 0.0247, 0.3376, 0.9511], ["Se", "8f", 0.1889, 0.0473, 0.5497], ["Se", "8f", 0.2351, 0.1898, 0.2471]], "relaxed_in": "vdW-DF3-opt2", "starting_structure": "a measured one from the Crystallography Open Database", "before_relaxation": {"space_group": "C2/c", "cell": {"a": 11.414, "b": 11.41, "c": 15.586, "beta": 100.6}, "sites": [["K", "8f", 0.0329, 0.1867, 0.3866], ["K", "8f", 0.2174, 0.4385, 0.1175], ["In", "8f", 0.1005, 0.1884, 0.656], ["In", "8f", 0.1477, 0.4368, 0.8438], ["Se", "4e", 0, 0.425, 0.25], ["Se", "4e", 0, 0.9499, 0.25], ["Se", "8f", 0.0493, 0.3126, 0.9466], ["Se", "8f", 0.2007, 0.0619, 0.5547], ["Se", "8f", 0.2372, 0.1881, 0.2497]]}}, "values": {"volume_Å3_per_atom": 31.5, "density_g_per_cm3": 4.11, "formation_energy_eV_per_atom": -0.895, "band_gap_eV": 1.38, "least_direct_gap_eV": 1.38, "magnetic_order": "none"}, "measured": ["Measured at an unlisted temperature: a = 11.414 Å, b = 11.410 Å, c = 15.586 Å and β = 100.60° (Hua Hsueh Hsueh Pao 58, 1005, 2000; COD 1526917). The relaxed volume is 1.0% larger. In the measured cell, the relaxed fractional coordinates put the farthest atom 0.41 Å from its measured place."], "notes_on_the_results": {"notes": ["Relaxed KInSe₂: space group C2/c, 32 atoms in the primitive cell, 31.50 Å³ per atom, 4.11 g/cm³", "Neighbours: K1 has 7 Se at 3.25 to 3.72 Å. K2 has 7 Se at 3.31 to 3.69 Å. In1 and In2 have 4 Se at 2.60 to 2.62 Å [InSe₄ tetrahedron, angles 102 to 120°]. Se1, Se2 and Se5 have 2 In at 2.60 to 2.62 Å (101 to 105° apart) and 4 K at 3.30 to 3.58 Å. Se3 has 2 In at 2.60 Å (101° apart) and 3 K (1 at 3.27, 1 at 3.36 and 1 at 3.69 Å). Se4 has 2 In at 2.61 Å (103° apart) and 3 K (1 at 3.25, 1 at 3.31 and 1 at 3.72 Å). The shortest K–In distance is 3.88 Å.", "DFT ends in this structure from a learned potential's guess, which lay near the starting structure.", "Formation energy: −0.895 eV per atom, from bcc K (space group Im-3m), tetragonal In (space group I4/mmm) and trigonal Se (space group P3_121).", "Magnetism: no moments survive from a start with parallel spins.", "Band gap (vdW-DF3-opt2): 1.38 eV, direct, at Γ."]}, "run_times": {"this_calculation": ["The learned potential PET-MAD, first guess at the structure, which DFT may not use (32 atoms): 15 s on 4 vCPUs (AMD EPYC).", "VASP, vdW-DF3-opt2 single point, 2 runs (32 atoms): 3.1 min (9 k-points, spin-polarised, light settings) and 13 min (24 k-points) on 32 vCPUs.", "The learned potential PET-OMat, finite-difference Hessian to precondition DFT's relaxation (32 atoms): 13 s on 4 vCPUs (AMD EPYC).", "VASP, vdW-DF3-opt2 relaxation (32 atoms, 9 k-points, 14 steps): 37 min on 32 vCPUs (Intel Xeon).", "VASP, vdW-DF3-opt2 single point with band energies (32 atoms, 12 k-points, bands at 42 k-points): 35 min on 32 vCPUs (AMD EPYC).", "Together these used 47 vCPU-hours."]}}